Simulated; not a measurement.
{"series": "The ions of ZrCp₂₋ₙMeₙ, in the gas", "what_changes": "the number of Cp ligands that Me replaces, n", "about": "These values are gathered from the members' own records, and the series may have further members that aren't given here. A pair of members is compared in the methods that have both. The methods disagree on it if two put it in opposite orders, each by more than any stated margin, and it's otherwise too close to tell if one is within that margin. Signs are counted likewise. A percentage is null where the mean size is within the margin. Agreement between methods doesn't show that they're right.", "quantities": [{"quantity": "the vertical ionisation energy, in eV", "methods_and_checks": ["Single points in PySCF, in a triple-zeta basis with diffuse functions (quadruple zeta for CCSD(T)), on ωB97X-D3(BJ) structures, with a shared spin–orbit shift and, unless the value is vertical, zero-point energy. A member may never have been made. The check that follows covers only the members that are marked as within it. On 24 measured vertical ionisation energies of transition metals' compounds (d⁰ and d¹⁰ halides and oxides, metallocenes and two carbonyls), ωB97M-V is off by a mean of 0.22 eV (2.3%), which passes the limit of 5% that was set beforehand, as do its trends."], "members": [{"member": "ZrCp2", "ωB97M-V": 5.26, "PBE0-D3(BJ)": 5.34, "r²SCAN-D4": 5.42, "B2GP-PLYP-D3(BJ)": 5.27}, {"member": "ZrCpMe", "ωB97M-V": 5.8, "PBE0-D3(BJ)": 5.92, "r²SCAN-D4": 6.02, "B2GP-PLYP-D3(BJ)": 5.93, "CCSD(T)": 6.03}, {"member": "ZrMe2", "note": "The singlet of ZrMe2 lies too close to its triplet to be sure of its spin.", "ωB97M-V": 6.28, "PBE0-D3(BJ)": 6.37, "r²SCAN-D4": 6.39, "B2GP-PLYP-D3(BJ)": 6.3, "CCSD(T)": 6.34}], "agreement": {"margin": 0.05, "all methods": {"on_each_member's_sign": {"agree": 3, "disagree": 0}, "on_each_pair's_order": {"agree": 3, "disagree": 0}}, "PBE0-D3(BJ) against ωB97M-V": {"on_each_member's_sign": {"agree": 3, "disagree": 0}, "on_each_pair's_order": {"agree": 3, "disagree": 0}, "mean_difference": 0.0967, "mean_absolute_difference_as_percent_of_the_mean_size": 1.7, "mean_absolute_difference_in_changes_between_members_as_percent_of_their_mean_size": 3.9}, "r²SCAN-D4 against ωB97M-V": {"on_each_member's_sign": {"agree": 3, "disagree": 0}, "on_each_pair's_order": {"agree": 3, "disagree": 0}, "mean_difference": 0.163, "mean_absolute_difference_as_percent_of_the_mean_size": 2.8, "mean_absolute_difference_in_changes_between_members_as_percent_of_their_mean_size": 10.8}, "B2GP-PLYP-D3(BJ) against ωB97M-V": {"on_each_member's_sign": {"agree": 3, "disagree": 0}, "on_each_pair's_order": {"agree": 3, "disagree": 0}, "mean_difference": 0.0533, "mean_absolute_difference_as_percent_of_the_mean_size": 0.9, "mean_absolute_difference_in_changes_between_members_as_percent_of_their_mean_size": 11.8}, "CCSD(T) against ωB97M-V": {"on_each_member's_sign": {"agree": 2, "disagree": 0}, "on_each_pair's_order": {"agree": 1, "disagree": 0}, "mean_difference": 0.145, "mean_absolute_difference_as_percent_of_the_mean_size": 2.4, "mean_absolute_difference_in_changes_between_members_as_percent_of_their_mean_size": 35.4}}}, {"quantity": "the adiabatic ionisation energy, in eV", "methods_and_checks": ["Single points in PySCF, in a triple-zeta basis with diffuse functions (quadruple zeta for CCSD(T)), on ωB97X-D3(BJ) structures, with a shared spin–orbit shift and, unless the value is vertical, zero-point energy. A member may never have been made. Each ion has the lowest form that any start reached. Other isomers weren't searched for, and may lie lower. The check that follows covers only the members that are marked as within it. On 23 measured adiabatic ionisation energies of transition metals' compounds (small oxides, carbonyls, Cp compounds and three monofluorides), ωB97M-V is off by a mean of 0.22 eV (2.9%), which passes the limit of 5% that was set beforehand, as do its trends."], "members": [{"member": "ZrCp2", "ωB97M-V": 5.2, "PBE0-D3(BJ)": 5.25, "r²SCAN-D4": 5.32, "B2GP-PLYP-D3(BJ)": 5.19}, {"member": "ZrCpMe", "ωB97M-V": 5.72, "PBE0-D3(BJ)": 5.74, "r²SCAN-D4": 5.77, "B2GP-PLYP-D3(BJ)": 5.76, "CCSD(T)": 5.83}, {"member": "ZrMe2", "note": "The singlet of ZrMe2 lies too close to its triplet to be sure of its spin.", "ωB97M-V": 6.12, "PBE0-D3(BJ)": 6.19, "r²SCAN-D4": 6.22, "B2GP-PLYP-D3(BJ)": 6.12, "CCSD(T)": 6.17}], "agreement": {"margin": 0.05, "all methods": {"on_each_member's_sign": {"agree": 3, "disagree": 0}, "on_each_pair's_order": {"agree": 3, "disagree": 0}}, "PBE0-D3(BJ) against ωB97M-V": {"on_each_member's_sign": {"agree": 3, "disagree": 0}, "on_each_pair's_order": {"agree": 3, "disagree": 0}, "mean_difference": 0.0467, "mean_absolute_difference_as_percent_of_the_mean_size": 0.8, "mean_absolute_difference_in_changes_between_members_as_percent_of_their_mean_size": 5.4}, "r²SCAN-D4 against ωB97M-V": {"on_each_member's_sign": {"agree": 3, "disagree": 0}, "on_each_pair's_order": {"agree": 3, "disagree": 0}, "mean_difference": 0.09, "mean_absolute_difference_as_percent_of_the_mean_size": 1.6, "mean_absolute_difference_in_changes_between_members_as_percent_of_their_mean_size": 7.6}, "B2GP-PLYP-D3(BJ) against ωB97M-V": {"on_each_member's_sign": {"agree": 3, "disagree": 0}, "on_each_pair's_order": {"agree": 3, "disagree": 0}, "mean_difference": 0.01, "mean_absolute_difference_as_percent_of_the_mean_size": 0.3, "mean_absolute_difference_in_changes_between_members_as_percent_of_their_mean_size": 5.4}, "CCSD(T) against ωB97M-V": {"on_each_member's_sign": {"agree": 2, "disagree": 0}, "on_each_pair's_order": {"agree": 1, "disagree": 0}, "mean_difference": 0.08, "mean_absolute_difference_as_percent_of_the_mean_size": 1.4, "mean_absolute_difference_in_changes_between_members_as_percent_of_their_mean_size": 15.0}}}, {"quantity": "the adiabatic electron affinity, in eV", "methods_and_checks": ["Single points in PySCF, in a triple-zeta basis with diffuse functions (quadruple zeta for CCSD(T)), on ωB97X-D3(BJ) structures, with a shared spin–orbit shift and, unless the value is vertical, zero-point energy. A member may never have been made. Each ion has the lowest form that any start reached. Other isomers weren't searched for, and may lie lower. The check that follows covers only the members that are marked as within it. On 36 measured adiabatic electron affinities of transition metals' compounds (mostly oxides and carbonyls, with only two halides), ωB97M-V is off by a mean of 0.20 eV (9.8%), which passes the limit of 12% that was set beforehand, as do its trends."], "members": [{"member": "ZrCp2", "ωB97M-V": 0.27, "PBE0-D3(BJ)": 0.43, "r²SCAN-D4": 0.52, "B2GP-PLYP-D3(BJ)": 0.37}, {"member": "ZrCpMe", "note": "The methods disagree on the spin of ZrCpMe⁻: the doublet is lower in ωB97M-V, by up to 0.14 eV. The relaxed ZrCpMe⁻ is taken as the quartet in every method.", "ωB97M-V": 0.38, "PBE0-D3(BJ)": 0.54, "r²SCAN-D4": 0.59, "B2GP-PLYP-D3(BJ)": 0.41, "CCSD(T)": 0.5}, {"member": "ZrMe2", "note": "The singlet of ZrMe2 lies too close to its triplet to be sure of its spin. In the reference determinant of B2GP-PLYP-D3(BJ), ZrMe2⁻ is a mixture of spins (⟨S²⟩ is 1.11, against 0.75 for a pure doublet), which makes B2GP-PLYP-D3(BJ) less sure.", "ωB97M-V": 0.72, "PBE0-D3(BJ)": 0.56, "r²SCAN-D4": 0.56, "B2GP-PLYP-D3(BJ)": 0.62, "CCSD(T)": 0.89}], "agreement": {"margin": 0.05, "all methods": {"on_each_member's_sign": {"agree": 3, "disagree": 0}, "on_each_pair's_order": {"agree": 0, "disagree": 0, "too_close_to_tell": 3}}, "PBE0-D3(BJ) against ωB97M-V": {"on_each_member's_sign": {"agree": 3, "disagree": 0}, "on_each_pair's_order": {"agree": 2, "disagree": 0, "too_close_to_tell": 1}, "mean_difference": 0.0533, "mean_absolute_difference_as_percent_of_the_mean_size": 35.0, "mean_absolute_difference_in_changes_between_members_as_percent_of_their_mean_size": 71.1}, "r²SCAN-D4 against ωB97M-V": {"on_each_member's_sign": {"agree": 3, "disagree": 0}, "on_each_pair's_order": {"agree": 1, "disagree": 0, "too_close_to_tell": 2}, "mean_difference": 0.1, "mean_absolute_difference_as_percent_of_the_mean_size": 45.3, "mean_absolute_difference_in_changes_between_members_as_percent_of_their_mean_size": 91.1}, "B2GP-PLYP-D3(BJ) against ωB97M-V": {"on_each_member's_sign": {"agree": 3, "disagree": 0}, "on_each_pair's_order": {"agree": 2, "disagree": 0, "too_close_to_tell": 1}, "mean_difference": 0.01, "mean_absolute_difference_as_percent_of_the_mean_size": 16.8, "mean_absolute_difference_in_changes_between_members_as_percent_of_their_mean_size": 44.4}, "CCSD(T) against ωB97M-V": {"on_each_member's_sign": {"agree": 2, "disagree": 0}, "on_each_pair's_order": {"agree": 1, "disagree": 0}, "mean_difference": 0.145, "mean_absolute_difference_as_percent_of_the_mean_size": 26.4, "mean_absolute_difference_in_changes_between_members_as_percent_of_their_mean_size": 14.7}}}, {"quantity": "the peak of the total cross section for ionisation by electrons, in Å²", "methods_and_checks": ["The binary-encounter-Bethe (BEB) model, on PySCF's Hartree–Fock orbitals with its threshold moved to DFT's ionisation energy, or on G₀W₀'s levels from ωB97X-D3(BJ). Both have core potentials beyond Ne. On 1 measured peak cross section of a transition metal's compound, BEB on Hartree–Fock's levels is off by 0.30 Å² (2.0%), but that is too few to judge."], "members": [{"member": "ZrCp2", "BEB on Hartree–Fock's levels": 27.9, "BEB on G₀W₀'s levels": 32.0}, {"member": "ZrCpMe", "BEB on Hartree–Fock's levels": 19.7, "BEB on G₀W₀'s levels": 22.3}, {"member": "ZrMe2", "note": "The singlet of ZrMe2 lies too close to its triplet to be sure of its spin.", "BEB on Hartree–Fock's levels": 12.6, "BEB on G₀W₀'s levels": 13.8}], "agreement": {"BEB on G₀W₀'s levels against BEB on Hartree–Fock's levels": {"on_each_member's_sign": {"agree": 3, "disagree": 0}, "on_each_pair's_order": {"agree": 3, "disagree": 0}, "mean_difference": 2.63, "mean_absolute_difference_as_percent_of_the_mean_size": 13.1, "mean_absolute_difference_in_changes_between_members_as_percent_of_their_mean_size": 19.0}}}, {"quantity": "the mean static electronic polarisability, in Å³", "methods_and_checks": ["ωB97M-V without its VV10 term, in PySCF, with all electrons in x2c-TZVPPall and diffuse functions. The polarisability is the electronic part alone, from the dipole in small static fields. The check that follows covers only the members that are marked as within it. On 16 measured polarisabilities (of hydrides, halides, three metallocenes and OsO4), ωB97M-V is off by a mean of 0.31 Å³ (3.6%), which passes the limit of 6% that was set beforehand, as do its trends."], "members": [{"member": "ZrCp2", "ωB97M-V": 23.1}, {"member": "ZrCpMe", "ωB97M-V": 19.9}, {"member": "ZrMe2", "note": "The singlet of ZrMe2 lies too close to its triplet to be sure of its spin.", "ωB97M-V": 16.7}]}]}